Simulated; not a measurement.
{"formula": "Hf4AuC2Sb", "space_group": "P-6m2", "property": "optical response and colour of a metal", "method": {"name": "r²SCAN", "program": "dft", "known_error": "In our tests on 21 metals, its reflectance near 633 nm missed the measured one by 4 percentage points in the median, but by 19 to 28 in copper, TiN and AuAl₂, and in an earlier test by 38 in VN."}, "notes": ["The spectrum is that of independent particles, without local fields or spin–orbit coupling. The free electrons' damping isn't calculated, but taken as 0.1 eV. The transitions between bands are smeared by 0.1 eV, and their lifetimes, which would smooth peaks and dips, are left out.", "A reflectance is a flat surface's at normal incidence, and the colour is that of its mirror reflection in daylight. They and ε are means over polarisations. The film is free-standing and has that mean ε, and the sunlight is AM1.5G. The sphere is far smaller than the wavelength, and a value for a range is a mean over photon energy. The dip is the lowest clear local minimum from 390 to 750 nm, and its place is only rough.", "The lowest plasmon is taken as the first energy at which ε₁ rises through zero with an ε₂ under 2, or under 5 if that zero is sharp. The strongest peak of energy loss can lie far higher. Over 8 eV ε₁ often grazes zero, so the plasmon can be many eV wide, and another zero could have counted. Its energy hasn't been tested against measurement."], "values": {"unscreened_plasma_energy_of_free_electrons_eV": 3.89, "least_unscreened_plasma_energy_over_polarisations_eV": 3.12, "polarisation_of_plasmon_and_onset": "across c", "lowest_plasmon_eV": 17.66, "interband_onset_eV": null, "reflectance_percent": {"450 nm": 38, "550 nm": 52, "633 nm": 58, "650 nm": 58}, "permittivity_at_633_nm": {"ε1": -5.2, "ε2": 17}, "dip_in_reflectance": {"wavelength_nm": 400, "reflectance_percent": 38}, "interband_ε2": {"0.5 eV": 71, "0.75 eV": 68, "1 eV": 34, "1.25 eV": 33, "1.5 eV": 22, "2 eV": 17, "3 eV": 9.6, "5 eV": 9.7}, "plasmonic_quality_−ε1/ε2_at_633_nm": 0.3, "colour_CIELAB": {"L*": 78, "a*": 1, "b*": 14, "C*": 14}, "sunlight_absorbed_by_an_opaque_piece_percent": 41, "daylight_through_a_10_nm_film_percent": 33, "width_of_hyperbolic_range_eV": 0.0, "absorption_of_a_small_sphere_in_water_um2_per_um3": {"400 to 700 nm": 19, "700 to 1350 nm": 5.4}, "mean_interband_ε2_from_800_to_2500_nm": 45}, "structure": {"cell": {"a": 3.339, "c": 13.944}, "sites": [["Hf", "2g", 0, 0, 0.3358], ["Hf", "2h", "1/3", "2/3", 0.158], ["Au", "1a", 0, 0, 0], ["C", "2i", "2/3", "1/3", 0.2485], ["Sb", "1d", "1/3", "2/3", 0.5]], "relaxed_in": "r²SCAN", "starting_structure": "a calculated one from the Open Quantum Materials Database"}, "ground_state": {"method": "r²SCAN", "program": "dft", "energy_above_hull_meV_per_atom": 50, "magnetic_order": "none"}, "notes_on_the_results": {"notes": ["The free electrons' plasma energy is 3.89 eV (4.2 across c and 3.1 along c). The plasmon is given for light polarised across c, where the crystal conducts best. That polarisation's ε₁ first rises through zero at 2.74 eV, but with an ε₂ of 10 that is too damped to count as a plasmon. The lowest zero that is sharp, or has little loss, is the plasmon at 17.66 eV.", "Up to 8 eV, the mean ε₂ of the transitions between bands has a local peak of 13 at 3.4 eV. For light polarised across c, the ε₂ of the transitions between bands is already over 1 at 0.3 eV, the lowest energy that is looked at, so no onset is given. A clear window, in which it stays under 1 just above the plasmon, is looked for only where the plasmon lies under 5 eV.", "At 633 nm, by axis, ε is −7.7 + 18i across c and −0.19 + 15i along c. Depending on the polarisation, it reflects 62% across c and 49% along c, a contrast of 12 points by the unrounded values.", "Between 0.5 and 5 eV, a small sphere of it in water absorbs with its most prominent peak at 2.56 eV, where its cross-section for each volume is 26 μm² per μm³ and ε is −2.0 + 9.7i for the polarisation that absorbs most. By 5 eV that cross-section has risen further, to 48. The sphere's plasmon needs ε₁ near −3.5 and a small ε₂.", "From 4.87 eV to 6.27 eV, ε₁ is negative for one polarisation and positive for another, and that is the widest of several such stretches. But to count as hyperbolic it has to be larger in size than ε₂ in both, and no such range is 0.05 eV wide. Within that stretch it comes nearest at 5.95 eV, where ε is −1.5 + 6.3i across c and 2.7 + 11i along c."]}, "run_times": {"this_property": ["r²SCAN single point with independent-particle optics (8 atoms, 676 k-points, 135 bands, k·p interpolation between the k-points): 2.2 min on 4 vCPUs (AMD EPYC)."]}}